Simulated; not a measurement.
{"formula": "Sr3(PO4)2", "space_group": "R-3m", "property": "relaxed structure and ground state", "method": {"name": "PBE", "program": "dft", "in_general": "The crystal is relaxed with density functional theory in a plane-wave PAW code, using PBE, a GGA functional, with spin. DFT starts from a learned potential's guess (PET-MAD or PET-OMat) where that lies near the starting structure, and from the starting structure too where the guess goes far. A few collinear magnetic orders are tried wherever a moment survives, and the relaxation keeps the starting symmetry unless such an order lowers it. All this is at 0 K, for perfectly ordered crystals, without zero-point energy, spin–orbit coupling, a Hubbard U or long-range dispersion forces."}, "structure": {"cell": {"a": 5.457, "c": 20.023}, "sites": [["Sr", "3a", 0, 0, 0], ["Sr", "6c", 0, 0, 0.2077], ["P", "6c", 0, 0, 0.4065], ["O", "6c", 0, 0, 0.3293], ["O", "18h", 0.1559, 0.8441, 0.5672]], "relaxed_in": "PBE", "starting_structure": "a measured one from the Crystallography Open Database", "before_relaxation": {"space_group": "R-3m", "cell": {"a": 5.388, "c": 19.786}, "sites": [["Sr", "3a", 0, 0, 0], ["Sr", "6c", 0, 0, 0.2067], ["P", "6c", 0, 0, 0.4065], ["O", "6c", 0, 0, 0.3284], ["O", "18h", 0.1562, 0.8438, 0.5669]]}}, "values": {"volume_Å3_per_atom": 13.24, "density_g_per_cm3": 4.37, "formation_energy_eV_per_atom": -2.878, "band_gap_eV": 5.43, "least_direct_gap_eV": 5.62, "magnetic_order": "none"}, "measured": ["Measured at 300 K: a = 5.388 Å and c = 19.786 Å (Ji et al., The Journal of Physical Chemistry C, 2015; COD 1529463). The relaxed volume is 3.8% larger. In the measured cell, the relaxed fractional coordinates put every atom within 0.02 Å of its measured place."], "notes_on_the_results": {"notes": ["Relaxed Sr₃(PO₄)₂: space group R-3m, 13 atoms in the primitive cell, 13.24 Å³ per atom, 4.37 g/cm³", "Neighbours: Sr1 has 12 O (6 at 2.60 and 6 at 3.15 Å). Sr2 has 10 O (1 at 2.44, 3 at 2.74 and 6 at 2.78 Å). P has 4 O (1 at 1.54 and 3 at 1.56 Å). O1 has 1 P at 1.54 Å and 4 Sr (1 at 2.44 and 3 at 3.15 Å). O2 has 1 P at 1.56 Å and 4 Sr (1 at 2.60, 1 at 2.74 and 2 at 2.78 Å). The shortest Sr–P distance is 3.32 Å and Sr–Sr 3.55 Å.", "Formation energy: −2.878 eV per atom, from fcc Sr (space group Fm-3m), black P (space group Cmce; measured enthalpies usually start from red P or else from white P, which lies higher) and O₂ molecules.", "Magnetism: no moments survive from a start with parallel spins.", "Band gap (PBE): 5.43 eV, indirect, from the zone-boundary point k = (0, 0, 1.5) to Γ. The least direct gap is 5.62 eV, at Γ. Here k is in the reciprocal axes of the conventional cell."]}, "run_times": {"this_calculation": ["PBE single point, 2 runs (13 atoms): 5 s (108 k-points, spin-polarised) and 5 s (245 k-points) on 4 vCPUs (AMD EPYC).", "PBE relaxation (13 atoms, 108 k-points, 7 steps): 8 s on 4 vCPUs (AMD EPYC).", "PBE single point with band energies, 2 runs (13 atoms, 108 k-points): 5 s (bands at 51 k-points) and 6 s (bands at 17 k-points) on 4 vCPUs (AMD EPYC).", "Together these used 1.9 vCPU-minutes."]}}